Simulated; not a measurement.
{"formula": "Nb6SbTe", "space_group": "Pm-3", "property": "Mössbauer parameters", "of": {"nucleus": "121Sb"}, "method": {"name": "r²SCAN", "program": "dft", "known_error": "In our tests its isomer shifts missed 16 measured ones by 0.5 mm/s on average, and its quadrupole couplings missed 83 measured ones of various elements, three of them Sb's, by 10% in the median."}, "notes": ["The parameters are for atoms at rest. Velocities are for the γ ray of 37.13 keV.", "The isomer shift is against InSb, from the density at the nucleus by a straight line that is fitted to the measured shifts of 16 sites. In our tests that line put InSb itself at +0.47 mm/s, and not at zero. How well it ranks similar crystals hasn't been tested.", "The values leave out spin–orbit coupling."], "structure": {"cell": {"a": 5.272}, "sites": [["Nb", "6f", 0.2501, 0, 0.5], ["Sb", "1a", 0, 0, 0], ["Te", "1b", 0.5, 0.5, 0.5]], "relaxed_in": "r²SCAN", "starting_structure": "a guess, made by putting other elements into another crystal's structure, and relaxing or resizing it with learned potentials"}, "values": {"sites": {"Sb": {"isomer_shift_mm_per_s": 3.4, "quadrupole_coupling_mm_per_s": 0}}}, "ground_state": {"method": "r²SCAN", "program": "dft", "energy_above_hull_meV_per_atom": 1, "magnetic_order": "none"}, "notes_on_the_results": {"notes": ["By Löwdin's projections, Sb's valence shell holds 1.33 s and 3.46 p electrons. These counts move charge from anions to cations, so they compare only between sites with like neighbours, and to about 0.03 electron. In a few test crystals an s electron was worth about −19 mm/s of shift, and a p electron +1."]}, "run_times": {"this_property": ["r²SCAN single point with electric field gradients (8 atoms, 2,662 k-points): 8 s on 16 vCPUs (AMD EPYC).", "r²SCAN single point with electric field gradients (8 atoms, 1,372 k-points): 16 s on 4 vCPUs (AMD EPYC).", "r²SCAN single point (8 atoms, 686 k-points): 14 s on 4 vCPUs (AMD EPYC).", "Together these used 4.1 vCPU-minutes."]}}